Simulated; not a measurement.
{"formula": "K2ScTe3O12", "space_group": "R-3m", "property": "magnetocrystalline anisotropy and orbital moments", "method": {"name": "r²SCAN with spin–orbit coupling, by second variation with a local stand-in for r²SCAN's exchange–correlation kernel in the spins' response", "program": "dft", "known_error": "On 20 ferromagnetic metals in our tests, given their measured structures and orders, it had the measured easy direction for 15 and the anisotropy constant within a factor of two for 10, but another order can reverse its sign."}, "notes": ["These values belong to the calculated collinear order, which may well not be the real one, and another order would have others.", "The finest k-mesh has 1,000 points, with 151 empty bands and a smearing of 0.1 eV.", "An element's sites are numbered as they come in the structure.", "The remaining notes are on the crystal's structure and ground state.", "Without a U, r²SCAN can turn an insulating oxide or halide with moments into a metal.", "r²SCAN can give a metal moments that are too large, or that the real one lacks, and can choose the wrong order."], "values": {"anisotropy_constant_MJ_per_m3": null}, "structure": {"cell": {"a": 7.249, "c": 17.83}, "sites": [["K", "6c", 0, 0, 0.3691], ["Sc", "3a", 0, 0, 0], ["Te", "9d", 0.5, 0, 0.5], ["O", "18h", 0.1318, 0.8682, 0.187], ["O", "18h", 0.1379, 0.8621, 0.9357]], "relaxed_in": "r²SCAN", "starting_structure": "a calculated one from the Alexandria database"}, "ground_state": {"method": "r²SCAN", "program": "dft", "energy_above_hull_meV_per_atom": 38, "magnetic_order": "ferromagnetic"}, "notes_on_the_results": {"notes": ["None of the figures below is given as a value, since it is an oxide or a halide that comes out as a metal, which is often false and then spoils the anisotropy.", "Spin–orbit coupling is added to the collinear state by second variation. In r²SCAN the spin moments within atomic spheres are O1 0.05, O2 0.10 μB.", "The easy axis comes out as c. Spins at right angles to it, along a, cost 0.0000 meV per magnetic atom more, so K = 0.0000 MJ/m³, to within about 0.0005 from the k-points and their smearing.", "Orbital moments within atomic spheres are all under 0.002 μB.", "The remaining notes are on the crystal's structure and ground state.", "The ground state's Fermi level lies about 0.2 eV below a gap of about 2.4 eV, with 1 hole between them for every 18 atoms."]}, "run_times": {"this_property": ["r²SCAN single point with force-theorem magnetic anisotropy, 2 runs (18 atoms, 5×5×5 k-mesh, spin-polarised): 37 s and 1.8 min (10×10×10 k-mesh for the non-self-consistent bands) on 16 vCPUs (Intel Xeon).", "pymatgen, Ewald sums of magnetic dipoles: 1 s on 4 vCPUs (Intel Xeon).", "Together these used 39 vCPU-minutes."]}}